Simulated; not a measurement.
{"formula": "YMg14Mn", "space_group": "P-6m2", "property": "magnetic ground state among collinear orders", "method": {"name": "r²SCAN", "program": "dft", "known_error": "On metals of V to Ni other than oxides and halides in our tests, it told rightly whether a magnet has a net moment or is an antiferromagnet in 82 of 96, made strong magnets' net moments 14% too large on average, and gave moments to 13 of 22 that have no magnetic order. Its competing phases and elements may have used any of our builds. Put on one zero, their energies agreed within 0.13 meV per atom in nine of ten, but about one magnetic run in fifty ended in another state."}, "notes": ["The moments are spins alone, and a site's is that within a sphere whose radius is about 0.4 of its atom's shortest bond.", "A label such as Mg3 counts that element's sites, in the structure's order.", "Moments that are too large can reverse the polarisation's sign, as they do in iron.", "In our tests r²SCAN made most magnetic metals' net moments too large, a few by over half. A weak moment can be several times too large, and even a large one may not be real."], "caution": "Some of these results are doubtful; see the notes after them.", "values": {"magnetic_order": "ferromagnetic", "kind_of_order_is_decided_in_this_method": false, "net_moment_μB_per_formula_unit": 4.63, "magnetisation_T": 0.15, "site_moments_μB": {"Y": 0.15, "Mg3": -0.04, "Mn": 4.38}, "spin_polarisation_at_fermi_level_percent": -4, "list_of_orders": [{"order": "spins opposed in 1/3 of the Mn–Mn pairs at 6.45 Å and none at 10.20 Å", "energy_meV_per_magnetic_atom": -11.7}, {"order": "parallel spins", "energy_meV_per_magnetic_atom": 0}, {"order": "spins opposed in none of the Mn–Mn pairs at 6.45 Å and all at 10.20 Å", "energy_meV_per_magnetic_atom": 10.2}, {"order": "spins opposed in 2/3 of the Mn–Mn pairs at 6.45 Å and none at 10.20 Å", "energy_meV_per_magnetic_atom": 13.6}]}, "structure": {"cell": {"a": 6.447, "c": 10.204}, "sites": [["Y", "1a", 0, 0, 0], ["Mg", "2h", "1/3", "2/3", 0.2402], ["Mg", "3j", 0.5065, 0.4935, 0], ["Mg", "3k", 0.4977, 0.5023, 0.5], ["Mg", "6n", 0.8353, 0.1647, 0.2597], ["Mn", "1b", 0, 0, 0.5]], "relaxed_in": "r²SCAN", "starting_structure": "a calculated one from the Alexandria database"}, "ground_state": {"method": "r²SCAN", "program": "dft", "energy_above_hull_meV_per_atom": 55}, "notes_on_the_results": {"notes": ["By their coarse meshes of k-points, the list's energies can be several meV off.", "The polarisation is averaged over about 0.1 eV, and is negative since it favours the minority spin.", "Another structure of this formula, one from the Materials Project in space group Amm2, lies 6 meV per atom below the crystal.", "The magnetic order is undecided, since the lowest states are too close to rank with confidence. One of them has opposed spins and no net moment, and the values are for another.", "This is the lowest state found from five collinear starts. The list's distances and energies, per Mn, are from rougher runs with fewer k-points, on the structure relaxed from parallel spins. With the full k-points, and relaxed only where that promised a gain, the best other state lies 0.9 meV per Mn higher. The list leaves out further states, from +18.5 up."]}}